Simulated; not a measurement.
{"formula": "K2PaNp2Se6", "space_group": "C2/m", "property": "band gap", "method": {"name": "HSE06, without phonons or spin–orbit coupling", "program": "dft", "known_error": "We have no test on such magnets, and in our tests on four magnetic dioxides of actinides HSE06 missed the measured gap by 0.3 eV on average."}, "notes": ["Whether the gap is direct is judged in the zone of the magnetic cell, which is twice as large as the crystal's primitive cell and folds its bands.", "Spin–orbit coupling, which is left out, splits a partly filled f shell, and may change this gap markedly.", "The remaining notes are on the crystal's structure and ground state.", "Few compounds of Pa have been made, so a missing competing phase is likelier than usual.", "A partly filled 5f shell has several states in r²SCAN, and a calculation can end in one that is up to 0.1 eV per atom above the lowest, with another gap and another ranking of the magnetic orders.", "The ground state's moments on protactinium and neptunium are the spins alone, without the orbital moments that spin–orbit coupling brings. The real moments on protactinium and neptunium, and their order, may be quite different, or they may vanish.", "r²SCAN puts the filled 5f levels of protactinium and neptunium too high and the empty ones too low, so the real gap may be much wider than r²SCAN's.", "r²SCAN+rVV10 can choose the wrong magnetic order, or give one to a crystal that really has none."], "caution": "The crystal's structure or ground state is in some doubt; see the notes after the results.", "structure": {"cell": {"a": 7.385, "b": 12.727, "c": 8.011, "beta": 107.98}, "sites": [["K", "4g", 0, 0.1688, 0], ["Pa", "2c", 0, 0, 0.5], ["Np", "4h", 0, 0.3341, 0.5], ["Se", "4i", 0.2547, 0, 0.2925], ["Se", "8j", 0.2323, 0.1636, 0.7069]], "relaxed_in": "r²SCAN+rVV10", "starting_structure": "a calculated one from the Alexandria database"}, "values": {"band_gap_eV": 2.12, "gap_type": "direct", "least_direct_gap_eV": 2.12, "band_gap_with_spin_orbit_eV": null}, "ground_state": {"method": "r²SCAN+rVV10", "program": "dft", "energy_above_hull_meV_per_atom": 23, "band_gap_eV": 0.76, "band_gap_with_spin_orbit_eV": 0.55, "magnetic_order": "antiferromagnetic"}, "notes_on_the_results": {"notes": ["HSE06 with spin–orbit coupling isn't set up here for magnets. The change that the coupling makes in r²SCAN+rVV10 would leave a gap of 1.90 eV, but what it does to this partly filled shell there needn't hold in HSE06.", "The remaining notes are on the crystal's structure and ground state.", "The ground state's band edges weren't searched for again with spin–orbit coupling, so its gap with that may be too wide."]}, "run_times": {"this_property": ["HSE06 single point with band energies, with its SCF unconverged, 2 runs (22 atoms, 12 k-points, bands at 6 k-points, spin-polarised): 3.8 to 8.7 min each on 32 vCPUs (Intel Xeon).", "PBEsol+U single point, with its SCF unconverged (22 atoms, 4 k-points, spin-polarised): 4.0 min on 16 vCPUs (AMD EPYC).", "PBEsol+U single point (22 atoms, 4 k-points, spin-polarised): 2.6 min on 16 vCPUs (AMD EPYC).", "PBEsol+U single point (22 atoms, 4 k-points, spin-polarised): 36 s on 4 vCPUs (AMD EPYC).", "PBEsol+U search for the lowest filling of the orbitals (22 atoms, 4 k-points, spin-polarised, light settings): 4.3 min on 4 vCPUs (Intel Xeon).", "HSE06 single point with band energies (22 atoms, 12 k-points, bands at 6 k-points, spin-polarised): 31 min on 32 vCPUs (Intel Xeon).", "Together these used 25 vCPU-hours."]}}